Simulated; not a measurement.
{"formula": "Pd6Zn3In", "space_group": "P2_1/m", "property": "relaxed structure and formation energy", "method": {"name": "r²SCAN", "program": "dft", "known_error": "On alloys and other crystals with few anions or none in our tests, it missed measured formation enthalpies by 0.05 eV per atom and volumes by 1.5% on average. Its competing phases and elements may have used any of our builds. Put on one zero, their energies agreed within 0.13 meV per atom in nine of ten, but about one magnetic run in fifty ended in another state."}, "notes": ["A learned potential took the relaxation's first steps, and DFT finished it. No distortion of lower symmetry was looked for, except any that an order of spins or orbitals brings, so the crystal may be unstable against one.", "The hull is built from a list of measured and predicted phases of these elements, in the same method. Most of those were relaxed by a learned potential and then loosely by DFT, which in a few left the potential's cell as it was.", "In our tests the cohesive energies of 22 transition metals missed by 0.4 eV per atom on average, and a compound carries its elements' errors in proportion.", "The states at the Fermi level are averaged over about 0.1 eV.", "A label such as Pd1 counts that element's sites, in the structure's order.", "The formation energy is relative to fcc Pd (ferromagnetic in r²SCAN, unlike the real metal; the moments lower that metal by about 10 meV per Pd atom), hcp Zn and tetragonal In.", "Our list of phases has no other structure of this formula, so none was compared."], "structure": {"cell": {"a": 8.125, "b": 4.11, "c": 8.939, "beta": 97.07}, "sites": [["Pd", "2e", 0.0341, 0.25, 0.3983], ["Pd", "2e", 0.2332, 0.25, 0.9828], ["Pd", "2e", 0.3424, 0.25, 0.2942], ["Pd", "2e", 0.436, 0.25, 0.5908], ["Pd", "2e", 0.6693, 0.25, 0.215], ["Pd", "2e", 0.8779, 0.25, 0.8091], ["Zn", "2e", 0.1505, 0.25, 0.6862], ["Zn", "2e", 0.747, 0.25, 0.5213], ["Zn", "2e", 0.9522, 0.25, 0.1039], ["In", "2e", 0.5606, 0.25, 0.8865]], "relaxed_in": "r²SCAN", "before_relaxation": {"source": "a calculated one from the Alexandria database", "space_group": "P2_1/m", "cell": {"a": 8.217, "b": 4.151, "c": 9.043, "beta": 97.04}, "sites": [["Pd", "2e", 0.0354, 0.25, 0.3985], ["Pd", "2e", 0.2342, 0.25, 0.9838], ["Pd", "2e", 0.3426, 0.25, 0.2944], ["Pd", "2e", 0.4363, 0.25, 0.5912], ["Pd", "2e", 0.6679, 0.25, 0.2135], ["Pd", "2e", 0.8768, 0.25, 0.8091], ["Zn", "2e", 0.1502, 0.25, 0.6866], ["Zn", "2e", 0.7469, 0.25, 0.5207], ["Zn", "2e", 0.9522, 0.25, 0.1043], ["In", "2e", 0.5604, 0.25, 0.8864]]}}, "values": {"formation_energy_eV_per_atom": -0.547, "energy_above_hull_meV_per_atom": 24, "cohesive_energy_eV_per_atom": 3.69, "band_gap_eV": 0.0, "states_at_fermi_level_per_eV_per_atom": 0.28, "unenhanced_sommerfeld_coefficient_mJ_per_K2_per_mol_of_atoms": 0.66, "density_g_per_cm3": 10.64, "volume_Å3_per_atom": 14.81, "magnetic_order": "none", "dimensions_of_bonding": 3, "is_polar": false, "nearest_neighbours_Å": {"Pd–Zn": 2.54, "Pd–Pd": 2.67, "Pd–In": 2.71}, "neighbours": {"Pd1": "7 Zn at 2.60 to 2.75 Å and 5 Pd (1 at 2.78, 2 at 2.84 and 2 at 2.91 Å)", "Pd2 and Pd5": "4 Zn at 2.61 to 2.73 Å, 3 In at 2.81 to 2.96 Å and 5 Pd at 2.82 to 2.99 Å", "Pd3": "8 Pd at 2.67 to 2.84 Å, 2 Zn at 2.79 Å and 2 In at 2.79 Å [cuboctahedron]", "Pd4": "4 Zn (1 at 2.57, 2 at 2.66 and 1 at 2.67 Å), 7 Pd (1 at 2.67, 2 at 2.84 and 4 at 2.89 Å) and 1 In at 2.71 Å [cuboctahedron]", "Pd6": "5 Zn at 2.54 to 2.66 Å, 1 In at 2.75 Å and 6 Pd (2 at 2.81, 2 at 2.91 and 2 at 2.99 Å)", "Zn1 and Zn3": "8 Pd at 2.54 to 2.65 Å and 4 Zn at 2.94 to 2.97 Å", "Zn2": "10 Pd at 2.66 to 2.79 Å and 2 Zn at 2.96 Å [cuboctahedron]", "In": "10 Pd at 2.71 to 2.96 Å and 2 In at 3.13 Å"}, "shortest_distances_of_other_pairs_Å": {"Zn–In": 3.52}, "lowest_mixture_of_other_formulas": [{"formula": "Pd5Zn2In", "space_group": "I4/mmm", "share_of_atoms": 0.8, "formation_energy_eV_per_atom": -0.565, "structure_is_by_analogy": true}, {"formula": "PdZn", "space_group": "P4/mmm", "share_of_atoms": 0.2, "formation_energy_eV_per_atom": -0.596, "structure_is_from": "the Materials Project"}], "energy_above_that_mixture_meV_per_atom": 24}, "notes_on_the_results": {"notes": ["The relaxed crystal is itself among the listed phases, one from Alexandria.", "No lower state came from starting with parallel or opposed spins.", "Its electrons could fill whole bands, but these overlap the next by at least 1.69 eV."]}, "run_times": {"relaxation_and_ground_state": ["The learned potential PET-MAD, first guess at the structure, which DFT may not use (20 atoms): 10 s on 4 vCPUs (Intel Xeon).", "r²SCAN single point, 14 runs: from 22 s (20 atoms, 36 k-points, spin-polarised) to 5.8 min (40 atoms, 54 k-points, spin-polarised, light settings) on 4 vCPUs, summing to 23 min.", "r²SCAN relaxation, 2 runs (20 atoms): 32 s (140 k-points, 5 steps) and 44 s (320 k-points, 4 steps) on 16 vCPUs (AMD EPYC).", "r²SCAN single point with band energies (20 atoms, 150 k-points, bands at 222 k-points): 3.1 min on 4 vCPUs (Intel Xeon 6975P-C).", "Together these used 2.1 vCPU-hours."]}}